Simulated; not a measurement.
{"formula": "C12H18Br4", "space_group": "Cc", "property": "point defect", "of": {"defect": "Br vacancy", "site": ["Br", "4a", 0.3645, 0.02, 0.3069]}, "method": {"name": "DD-RSH-CAM supercell at one k-point, with the atoms held where r²SCAN+rVV10 left them after a search in PBEsol, and corrected for its size", "program": "VASP 6.6.1, with our DFT code for the band gap and the permittivities, and pydefect 0.10.1 for the correction", "known_error": "Seven anion vacancies' levels were 0.2 eV from measured ones on average."}, "notes": ["Charges from +3 to −1 were calculated, in a supercell of 204 atoms whose images lie 11.4 Å apart. There, at one mean-value k-point, away from Γ, VASP relaxed 13 defect structures with PBEsol, and then, with r²SCAN+rVV10, the best at each charge that the defect held. A relaxation stops, often at its first step in the second functional, once it is predicted to gain under 4 meV more in the first or 8 meV in the second, and that gain is counted. One that runs out of steps may have up to 50 meV left. The size correction (after Kumagai and Oba) uses a static permittivity of 2.9 to 3.2 by axis. Of three sites it is on the one that is lowest at a charge of +1, by 0.11 and 0.27 eV in PBEsol. Its other charges were started only there, and on another site its levels may differ. Of the four sites that Br has, only three were calculated.", "Only the nearest neighbours are listed, so longer bonds may be left out.", "The remaining notes are on the crystal's structure and ground state.", "In a crystal of molecules, the gap in r²SCAN+rVV10 was typically 35 to 45% narrower than by G₀W₀ in our tests."], "caution": "Some of these results are doubtful; see the notes after them.", "values": {"host_band_gap_eV": 7.23, "stable_charges": [1, 0, -1], "transition_levels": [{"charges": "+1/0", "above_valence_band_eV": 1.85, "below_conduction_band_eV": 5.39}, {"charges": "0/-1", "above_valence_band_eV": 3.49, "below_conduction_band_eV": 3.74}]}, "structure": {"cell": {"a": 6.545, "b": 31.113, "c": 7.548, "beta": 108.2}, "sites": [["C", "4a", 0, 0.0491, 0], ["C", "4a", 0.0085, 0.0815, 0.685], ["C", "4a", 0.1967, 0.1051, 0.2447], ["C", "4a", 0.2086, 0.1086, 0.7373], ["C", "4a", 0.2106, 0.0658, 0.1306], ["C", "4a", 0.2081, 0.1514, 0.7276], ["C", "4a", 0.3346, 0.1904, 0.0943], ["C", "4a", 0.3914, 0.2121, 0.9366], ["C", "4a", 0.3915, 0.4221, 0.3332], ["C", "4a", 0.4026, 0.1796, 0.7861], ["C", "4a", 0.4097, 0.1286, 0.3313], ["C", "4a", 0.4786, 0.1535, 0.1872], ["H", "4a", 0.0342, 0.3948, 0.899], ["H", "4a", 0.021, 0.017, 0.9513], ["H", "4a", 0.0443, 0.2709, 0.4905], ["H", "4a", 0.0487, 0.34, 0.3345], ["H", "4a", 0.0436, 0.0492, 0.6457], ["H", "4a", 0.0539, 0.1681, 0.6786], ["H", "4a", 0.0766, 0.1268, 0.1556], ["H", "4a", 0.1312, 0.0956, 0.3552], ["H", "4a", 0.1702, 0.1782, 0.043], ["H", "4a", 0.2333, 0.4362, 0.2646], ["H", "4a", 0.2682, 0.2361, 0.8747], ["H", "4a", 0.3184, 0.0707, 0.0474], ["H", "4a", 0.3629, 0.0918, 0.784], ["H", "4a", 0.3642, 0.3899, 0.3804], ["H", "4a", 0.3941, 0.1505, 0.4391], ["H", "4a", 0.3921, 0.4044, 0.0615], ["H", "4a", 0.4161, 0.1984, 0.6675], ["H", "4a", 0.4901, 0.132, 0.0766], ["Br", "4a", 0.2785, 0.3263, 0.7948], ["Br", "4a", 0.2901, 0.46, 0.6397], ["Br", "4a", 0.3119, 0.2344, 0.2777], ["Br", "4a", 0.3645, 0.02, 0.3069]], "relaxed_in": "r²SCAN+rVV10", "starting_structure": "a measured one from the Crystallography Open Database"}, "ground_state": {"method": "r²SCAN+rVV10", "program": "our DFT code", "energy_above_hull_meV_per_atom": 88, "magnetic_order": "none"}, "notes_on_the_results": {"notes": ["VASP then ran DD-RSH-CAM on three of the defect's structures and on the perfect cell, with the atoms held. Those are the states that were stable in r²SCAN or might become so, and the hybrid hasn't tested any other charge. The valence-band top is the perfect cell's highest level, moved by r²SCAN's step from its k-point to the true top, and the gap of 7.2 eV is DD-RSH-CAM's by our DFT code. DD-RSH-CAM's share of exact exchange falls from 100% at short range to 35% at long range, which is the inverse of the crystal's electronic permittivity, and is half way between at 0.4 Å.", "As the Fermi level rises through the gap, the defect's charge goes from +1 to 0, then −1. (+1/0) lies 1.85 eV above the valence-band top and 5.39 eV below the conduction-band bottom. (0/−1) lies 3.49 eV above the valence-band top and 3.74 eV below the conduction-band bottom.", "Counting from the valence-band top, the study from r²SCAN+rVV10's energies, in HSE06's gap of 5.4 eV, has (+1/0) at 0.89 eV; (0/−1) at 2.51 eV. That puts (+1/0) 4.47 eV and (0/−1) 2.85 eV below HSE06's conduction-band bottom.", "At a charge of +1, one H atom nearby moves 2.0 Å towards the site, and then has 1 C at 1.10 Å, and one Br and one C have formed a bond of 2.20 Å. At a charge of 0, with one unpaired electron and 57% of the atoms' spin on one C, one H atom nearby moves 1.4 Å towards the site, and then has 1 C at 1.09 Å. At a charge of −1, one H atom nearby moves 1.7 Å towards the site, and then has 1 C at 1.09 Å, while one other H atom moves 1.0 Å.", "At a charge of +1, DD-RSH-CAM leaves a force of 0.8 eV/Å, net of any in the perfect cell, on an atom, so that state might gain up to some tenths of an eV by relaxing."]}, "run_times": {"this_property": ["Our DFT code, r²SCAN DFPT permittivity and Born charges with their ground state (68 atoms, 15 k-points, further k-points of its own for the field's response): 33 s on 16 vCPUs (AMD EPYC).", "Our DFT code, RPA@r²SCAN dielectric matrix at one q-point with its ground state (68 atoms, 3 k-points, 3,046 empty bands, 100 eV screening cutoff): 8.2 min on 16 vCPUs (Intel Xeon).", "Our DFT code, DD-RSH-CAM single point (68 atoms, 9 k-points): 3.4 min on 32 vCPUs (AMD EPYC).", "Our DFT code, DD-RSH-CAM's screened stand-in single point with band energies (68 atoms, 9 k-points, bands at 2 k-points): 1.8 min on 32 vCPUs (AMD EPYC).", "Our DFT code, r²SCAN single point, 2 runs (68 atoms): 12 s (15 k-points) and 27 s (60 k-points) on 16 vCPUs (AMD EPYC).", "Our DFT code, r²SCAN single point with band energies, 3 runs (68 atoms): from 17 s (15 k-points, bands at 13 k-points) to 29 s (15 k-points, bands at 35 k-points) on 16 vCPUs (AMD EPYC), summing to 65 s.", "Our DFT code, HSE06 single point with band energies (68 atoms, 9 k-points, bands at 2 k-points): 2.0 min on 32 vCPUs (AMD EPYC).", "Our DFT code, r²SCAN DFPT Γ-point phonons, permittivity and Born charges with their ground state (68 atoms, 15 k-points, further k-points of its own for the field's response): 5.5 min on 16 vCPUs (AMD EPYC).", "pydefect, finite-size charge corrections, 14 runs: 2 to 4 s each on 4 vCPUs, summing to 38 s.", "Its runs, timed or not, include those on the perfect crystal, and the semilocal search for the defect's structures."]}}